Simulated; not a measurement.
{"material": "amorphous C₅₆Si₄₄ at 2.484 g/cm³", "family": "covalent amorphous films", "design": {"base": "C", "second": "Si", "second_percent": 44, "third": null, "third_percent": 0, "fourth": null, "fourth_percent": 0, "packing": 94}, "nominal_atomic_percent": {"C": 56.0, "Si": 44.0}, "method": "One cell of this glass, which learned potentials quenched from the melt and DFT then relaxed. One cell's values scatter about the glass's. Springs hindered gas molecules from forming while it was hot, and where there is Si they also hinder any O from bonding to C or H. The density is an input. So fast a quench leaves far more dangling bonds than a real film has, and the composition may really crystallise or unmix. VASP then calculated the cells in r²SCAN+rVV10 at one k-point, without spin. A cell counts as relaxed if no force is over 0.15 eV/Å. A learned potential proposes how the ions follow a strain or a field, and directions in which it slides are pinned. That can leave one cell's modulus a fifth too high. The moduli are Voigt's averages, an upper bound. Neighbours are counted within 0.4 Å of the sum of their covalent radii but not across four-membered rings, and their means are over the atoms other than hydrogen. The mean bond length averages each kind of bond's median, and leaves out bonds to hydrogen. The formation energy is from the elements' crystals and molecules, whose runs had their own cutoff and k-meshes, with no correction. The electrons' responses are plain r²SCAN's. The spectrum is of independent electrons on a finer mesh, with the empty bands raised by HSE06's shift. The index is at 633 nm, from ε∞ in a finite field, with that spectrum's dispersion. A defect's absorption can pull a cell's index below √ε∞.", "check_against_measurements": {"summary": "Against measurements on deposited films, at their measured densities, this method's mean error, and its root-mean-square error in a change, were: Young's modulus 15% high and 31% (9 cases, and 4 with no value); index 31% high and 76% (10 cases, and 7 with no value); dielectric constant κ 4% low and 23% (13 cases, and 1 with no value). Over amorphous materials of all sorts, they were 1% high and 2% for 50 bond lengths, and 1% high and 13% for 53 coordination numbers. The index did no better than predicting no change. No formation energy or thermal conductivity was compared.", "properties": {"Young's modulus": {"bar": "missed, with an error in a change of 31%, against a bar of 22% and 143% for predicting no change", "least_change_taken_as_resolved": "37%"}, "dielectric constant κ": {"bar": "missed, with an error in a change of 23%, against a bar of 15% and 40% for predicting no change", "least_change_taken_as_resolved": "27%"}, "mean bond length": {"bar": "missed, with an error in a change of 2.7% among films, against a bar of 2% and 22% for predicting no change", "least_change_taken_as_resolved": "4%"}, "mean coordination number": {"bar": "missed, with an error in a change of 13% (15% among films), against a bar of 10% and 69% for predicting no change", "least_change_taken_as_resolved": "17%"}}, "failed": {"refractive index": "an error in a change of 76%, against a bar of 3.5% and 18% for predicting no change"}}, "atoms_in_the_cell": {"C": 56, "Si": 44}, "density_g_per_cm3": 2.484, "youngs_modulus_gpa": 211.975, "mean_coordination": 3.72, "mean_bond_length_angstrom": 1.874, "formation_energy_ev_per_atom": 0.368, "pressure_gpa": -8.747, "bulk_modulus_gpa": 107.472, "shear_modulus_gpa": 90.49, "hse06_gap_between_levels_at_gamma_ev": 0.736, "failures": ["It gave no response to a field. Its ε∞ was very uneven or far too large, as a level in the gap can make it, and is left out."], "structure_from_the_learned_potential": {"cubic_cell_side_angstrom": 10.846, "positions_angstrom": {"C": [[3.318, 2.885, 7.42], [3.773, 8.806, 9.001], [3.28, 10.218, 1.919], [7.759, 4.231, 8.672], [6.348, 4.546, 8.199], [1.63, 2.864, 4.485], [5.624, 1.198, 7.934], [4.281, 4.782, 5.433], [3.112, 7.569, 4.312], [6.522, 10.181, 10.606], [7.003, 5.253, 5.132], [5.103, 4.091, 10.824], [10.696, 0.268, 4.267], [2.456, 6.869, 10.519], [7.227, 1.411, 1.561], [7.424, 0.323, 5.847], [4.649, 9.874, 5.851], [4.406, 1.656, 4.964], [9.472, 0.225, 10.082], [2.183, 7.212, 6.954], [4.623, 3.055, 10.111], [5.961, 7.11, 10.652], [1.054, 9.14, 1.616], [2.628, 10.749, 3.136], [0.236, 1.869, 1.768], [1.625, 8.253, 6.177], [2.423, 9.346, 1.017], [6.8, 9.081, 8.023], [10.752, 8.842, 0.956], [5.112, 7.208, 6.411], [10.505, 3.165, 2.252], [10.408, 5.757, 0.549], [10.335, 2.998, 9.768], [8.078, 4.911, 9.919], [5.992, 3.463, 2.98], [4.935, 5.884, 2.518], [9.757, 9.696, 6.787], [1.895, 5.442, 2.389], [3.055, 7.906, 0.938], [2.002, 8.397, 4.764], [10.145, 5.462, 4.048], [9.934, 2.033, 6.739], [10.15, 8.495, 3.843], [0.965, 9.191, 8.958], [8.24, 6.924, 1.634], [1.733, 0.453, 6.501], [6.052, 8.487, 3.186], [8.845, 8.069, 9.518], [3.54, 2.514, 1.963], [8.606, 10.13, 2.109], [9.189, 3.752, 1.871], [6.085, 0.689, 2.278], [7.78, 10.447, 4.78], [8.546, 0.806, 8.874], [2.13, 1.037, 9.886], [9.2, 6.879, 6.356]], "Si": [[8.947, 0.523, 7.069], [3.503, 6.451, 5.827], [5.02, 10.795, 0.941], [5.85, 5.446, 6.519], [9.58, 4.143, 10.843], [8.695, 5.413, 5.401], [8.943, 6.609, 10.641], [0.455, 1.629, 5.534], [0.769, 9.687, 7.118], [5.583, 0.712, 6.179], [10.297, 7.105, 4.935], [6.299, 7.131, 1.923], [0.139, 1.534, 10.558], [9.214, 2.664, 8.374], [2.407, 9.998, 9.909], [7.549, 2.982, 2.199], [5.613, 4.912, 4.048], [5.033, 8.79, 7.406], [9.431, 5.589, 2.256], [3.631, 1.74, 0.175], [8.058, 0.11, 0.543], [6.219, 5.336, 9.964], [6.98, 10.07, 3.136], [8.621, 8.279, 7.514], [9.526, 9.82, 4.938], [4.221, 7.643, 10.397], [1.346, 5.885, 0.762], [2.022, 1.81, 2.84], [2.378, 1.514, 7.984], [2.165, 7.731, 8.793], [1.051, 9.535, 3.537], [9.355, 8.46, 2.163], [10.236, 9.273, 10.007], [3.228, 6.726, 2.61], [3.274, 0.117, 5.144], [4.99, 1.913, 3.192], [0.761, 4.302, 3.443], [9.905, 0.618, 2.672], [6.969, 8.529, 9.806], [6.77, 0.105, 8.835], [3.37, 3.151, 5.595], [4.99, 8.362, 4.727], [4.653, 4.134, 1.769], [4.971, 2.85, 8.292]]}}, "structure_relaxed_by_dft": {"cubic_cell_side_angstrom": 10.846, "positions_angstrom": {"C": [[3.114, 2.911, 7.406], [3.772, 8.816, 8.985], [3.318, 10.2, 1.896], [7.834, 4.364, 8.662], [6.602, 4.93, 8.202], [1.649, 2.859, 4.47], [5.537, 1.092, 7.924], [4.295, 4.763, 5.444], [3.081, 7.561, 4.276], [6.481, 10.176, 10.592], [7.012, 5.197, 5.145], [5.128, 4.082, 10.764], [10.655, 0.303, 4.23], [2.453, 6.873, 10.507], [7.252, 1.369, 1.572], [7.438, 0.371, 5.848], [4.664, 9.878, 5.822], [4.412, 1.668, 4.965], [9.461, 0.22, 10.094], [2.207, 7.217, 6.928], [4.597, 3.033, 10.08], [5.972, 7.125, 10.71], [1.055, 9.17, 1.589], [2.634, 10.764, 3.118], [0.225, 1.893, 1.832], [1.628, 8.251, 6.166], [2.427, 9.357, 0.994], [6.798, 9.07, 8.018], [10.757, 8.83, 0.933], [5.115, 7.222, 6.381], [10.576, 3.194, 2.254], [10.415, 5.759, 0.585], [10.354, 3.002, 9.791], [8.117, 4.926, 10.045], [6.046, 3.445, 2.97], [4.957, 5.858, 2.512], [9.742, 9.692, 6.784], [1.912, 5.481, 2.408], [3.055, 7.898, 0.913], [2.014, 8.402, 4.734], [10.176, 5.455, 4.081], [10.015, 2.026, 6.795], [10.19, 8.494, 3.849], [0.956, 9.195, 8.936], [8.244, 6.917, 1.645], [1.71, 0.425, 6.447], [6.011, 8.46, 3.177], [8.837, 8.056, 9.506], [3.556, 2.519, 1.971], [8.562, 10.061, 2.11], [9.247, 3.737, 1.946], [6.104, 0.677, 2.286], [7.76, 10.443, 4.786], [8.53, 0.832, 8.884], [2.057, 1.047, 9.909], [9.227, 6.879, 6.375]], "Si": [[8.962, 0.533, 7.08], [3.506, 6.432, 5.78], [5.03, 10.744, 0.965], [5.875, 5.448, 6.529], [9.6, 4.145, 0.023], [8.701, 5.45, 5.393], [8.933, 6.592, 10.646], [0.459, 1.613, 5.503], [0.753, 9.69, 7.099], [5.607, 0.693, 6.131], [10.315, 7.102, 4.948], [6.307, 7.111, 1.901], [0.1, 1.507, 10.573], [9.228, 2.699, 8.376], [2.388, 10.009, 9.894], [7.649, 2.9, 2.292], [5.634, 4.888, 4.04], [5.021, 8.807, 7.405], [9.451, 5.606, 2.276], [3.602, 1.738, 0.197], [8.048, 0.039, 0.534], [6.277, 5.377, 9.998], [6.967, 10.029, 3.157], [8.613, 8.287, 7.53], [9.528, 9.832, 4.93], [4.235, 7.64, 10.394], [1.337, 5.942, 0.798], [2.015, 1.803, 2.832], [2.139, 1.545, 7.952], [2.166, 7.74, 8.787], [1.035, 9.581, 3.491], [9.375, 8.438, 2.161], [10.229, 9.259, 9.993], [3.27, 6.73, 2.573], [3.287, 0.127, 5.112], [5.006, 1.919, 3.194], [0.833, 4.343, 3.456], [9.667, 0.689, 2.724], [6.959, 8.518, 9.801], [6.772, 0.085, 8.822], [3.346, 3.135, 5.578], [5.044, 8.362, 4.758], [4.722, 4.116, 1.73], [4.64, 2.543, 8.308]]}}, "run_times": ["melt and quenches on learned NEPs in LAMMPS, and an anneal on PET-MAD-S 1.6, 6 runs (100 atoms): 2,305 to 5,041 s each on 4 vCPUs (AMD EPYC, Intel Xeon).", "r²SCAN+rVV10 relaxation in VASP, 6 runs (100 atoms): 484 to 1,353 s each on 16 vCPUs (AMD EPYC).", "r²SCAN response to a field in VASP, with no result, 2 runs: 66 to 96 s each on 16 vCPUs (AMD EPYC).", "r²SCAN+rVV10 elastic constants in VASP, 6 runs (100 atoms): 553 to 1,432 s each on 16 vCPUs (AMD EPYC, Intel Xeon).", "HSE06 levels in VASP, 4 runs (100 atoms): 92 to 742 s each on 16 vCPUs (AMD EPYC).", "r²SCAN optical spectrum in VASP, 4 runs (100 atoms): 479 to 765 s each on 16 vCPUs (AMD EPYC).", "r²SCAN response to a field in VASP, 2 runs (100 atoms): 2,164 to 2,662 s each on 16 vCPUs (AMD EPYC).", "r²SCAN+rVV10 force constants in VASP, 2 runs (100 atoms): 475 to 682 s each on 16 vCPUs (AMD EPYC, Intel Xeon)."]}